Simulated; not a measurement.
{"material": "amorphous Al₂Sr₂O₅ on GaN", "family": "amorphous insulators on GaN and silicon carbide", "design": {"channel": "GaN", "host": "Al", "guest": "Sr", "share": 0.5, "nitrogen": 0}, "what": "one cell of amorphous Al₂Sr₂O₅", "formula": "Al24Sr24O60", "method": "Quenched from the melt with the learned potential PET-MAD, which also gave the vibrations, and relaxed with its cell in r²SCAN (our DFT code). The gap with vibrations is from one snapshot, so its difference from the gap at rest is noisy. A gap is at Γ. It passes over one filled level for every 20 anions, and up to as many empty ones that are spread over fewer than ten atoms. Our DFT code is version 0.2.0, and VASP is version 6.6.1, in our patched build r10. PET-MAD gives forces in two ways, as the gradient of its energy and by a quicker direct prediction, which needn't agree with it. This cell was quenched with the gradient, and the glasses in the method's own check against measurements with the direct forces. The optical permittivity is from r²SCAN in VASP.", "check_against_measurements": {"summary": "Barriers for holes were compared with 18 photoemission values from three groups, mostly of simple oxides on GaN. A change of insulator within one group's values was 0.63 eV off, against 1.03 eV for predicting no change, but among the metal oxides alone it was hardly better than predicting no change. Barriers for electrons failed the same check (1.6 eV off, no better than no change), and oxynitrides, the interface's own dipole and the other properties are unchecked.", "properties": {"barrier for holes": {"bar": "missed, with an error in a change of 0.63 eV, where 0.5 was allowed and predicting no change gives 1.03", "least_change_taken_as_resolved": "0.65 eV"}}, "failed": {"barrier for electrons": "an error in a change of 1.63 eV, against a bar of 0.50 and 1.60 for predicting no change"}}, "known_limit": "Against 12 measured cases on GaN and SiC, ten of this method's conduction edges were within about 0.8 eV, as often high as low. MgO's was about 3 eV too low, and that of an oxide of Al and Ti 1.5 eV too high. So a change in the barrier for electrons between insulators was no better than predicting none.", "caveats": ["By our own rule, a cell is partly crystallised if its cations' strongest Bragg peak is over half a perfect crystal's. Glassy ones have 0.15 to 0.4 of it, and some lie between.", "The hybrid's gaps of these glasses can miss those of real films by about 2 eV either way. Silica's is 9.9 eV against a measured 8.9 (Afanas'ev and Stesmans, 2000), and MgO's barriers on GaN are 2.3 eV for holes and 0.1 for electrons, against a measured 1.2 and 2.8 (Supardan and colleagues, 2019)."], "quench_ps": 13.8, "partly_crystallised": false, "density_g_cm3": 3.743, "optical_permittivity_zz": 2.865, "gap_ev": {"r2scan": 3.777, "hse06": 4.78, "dielectric_dependent_pbe0": 6.43, "dielectric_dependent_pbe0_with_vibrations": 6.14}, "cations": {"Al": {"anions_around": 4.0, "median_bond_angstrom": 1.767}, "Sr": {"anions_around": 6.125, "median_bond_angstrom": 2.568}}, "largest_force_left_ev_angstrom": 0.05, "structure_from_learned_potential": {"lattice_angstrom": [[11.831, 0.0, 0.0], [0.0, 11.831, 0.0], [0.0, 0.0, 11.831]], "sites_fractional": [["Sr", 0.7058, 0.8709, 0.7062], ["Al", 0.7278, 0.3275, 0.4225], ["Sr", 0.1116, 0.5432, 0.1032], ["O", 0.2667, 0.5925, 0.8633], ["Al", 0.1403, 0.2422, 0.5312], ["O", 0.5808, 0.8355, 0.5377], ["Al", 0.422, 0.6658, 0.0488], ["Sr", 0.1976, 0.5823, 0.666], ["O", 0.2831, 0.9024, 0.1127], ["O", 0.3118, 0.4432, 0.359], ["O", 0.0651, 0.0133, 0.7857], ["Sr", 0.5764, 0.7709, 0.3225], ["O", 0.5699, 0.225, 0.0719], ["O", 0.3438, 0.2492, 0.1517], ["O", 0.0863, 0.1376, 0.4395], ["O", 0.0219, 0.672, 0.6367], ["Sr", 0.3754, 0.812, 0.535], ["Sr", 0.8014, 0.3798, 0.7017], ["Al", 0.2035, 0.7865, 0.0606], ["Sr", 0.9882, 0.219, 0.284], ["Al", 0.8567, 0.4878, 0.9405], ["Al", 0.3522, 0.9529, 0.2363], ["O", 0.0711, 0.5572, 0.321], ["O", 0.4752, 0.6202, 0.7394], ["Sr", 0.9558, 0.5482, 0.4901], ["O", 0.457, 0.0545, 0.4963], ["O", 0.4105, 0.7659, 0.9353], ["Al", 0.3367, 0.0805, 0.5813], ["Al", 0.3693, 0.5372, 0.4618], ["O", 0.2352, 0.978, 0.5477], ["O", 0.9202, 0.5456, 0.8184], ["O", 0.7679, 0.2414, 0.5397], ["O", 0.9533, 0.4199, 0.0414], ["O", 0.5704, 0.2177, 0.8062], ["O", 0.6595, 0.0526, 0.6075], ["Sr", 0.6327, 0.6002, 0.5667], ["O", 0.8057, 0.2903, 0.3023], ["Al", 0.865, 0.0444, 0.091], ["O", 0.1012, 0.3773, 0.4745], ["Al", 0.4396, 0.159, 0.081], ["Sr", 0.3818, 0.2056, 0.3538], ["O", 0.7882, 0.6829, 0.6623], ["O", 0.8566, 0.1506, 0.7325], ["Sr", 0.4938, 0.4411, 0.2463], ["O", 0.3924, 0.1078, 0.9478], ["Sr", 0.6688, 0.1401, 0.2342], ["Al", 0.0188, 0.9079, 0.8808], ["O", 0.0258, 0.2421, 0.874], ["O", 0.4961, 0.5915, 0.4052], ["O", 0.5819, 0.2942, 0.3874], ["O", 0.5999, 0.4291, 0.6827], ["Al", 0.6819, 0.6277, 0.1172], ["Sr", 0.5493, 0.2414, 0.6026], ["O", 0.1431, 0.8502, 0.9395], ["O", 0.0996, 0.2064, 0.0857], ["O", 0.7722, 0.4674, 0.4586], ["O", 0.3898, 0.3981, 0.8211], ["O", 0.8689, 0.1894, 0.0619], ["O", 0.2265, 0.3903, 0.998], ["O", 0.7911, 0.6048, 0.0125], ["Sr", 0.8625, 0.9123, 0.3742], ["Al", 0.3693, 0.6921, 0.8122], ["Sr", 0.296, 0.9351, 0.8459], ["O", 0.3771, 0.4639, 0.5911], ["Al", 0.211, 0.2995, 0.116], ["Al", 0.3266, 0.4765, 0.9308], ["Al", 0.1628, 0.4418, 0.3533], ["O", 0.3846, 0.841, 0.3236], ["O", 0.7295, 0.9927, 0.0754], ["O", 0.076, 0.888, 0.4037], ["O", 0.0943, 0.222, 0.6681], ["O", 0.2931, 0.7781, 0.7199], ["O", 0.6622, 0.9756, 0.3657], ["Al", 0.4886, 0.0999, 0.8269], ["Sr", 0.5493, 0.9101, 0.0305], ["Al", 0.159, 0.0093, 0.4196], ["Sr", 0.1895, 0.7337, 0.3189], ["O", 0.7741, 0.3732, 0.8978], ["O", 0.9248, 0.0288, 0.2248], ["O", 0.6556, 0.4884, 0.1516], ["Sr", 0.2408, 0.2461, 0.8223], ["O", 0.9514, 0.9686, 0.9972], ["O", 0.8747, 0.9837, 0.5627], ["O", 0.4585, 0.0457, 0.1822], ["O", 0.2889, 0.2136, 0.5357], ["O", 0.7613, 0.7044, 0.2201], ["Al", 0.4615, 0.4742, 0.7109], ["Al", 0.0031, 0.1508, 0.7611], ["Al", 0.7991, 0.106, 0.5996], ["Sr", 0.885, 0.7793, 0.0684], ["O", 0.5721, 0.9793, 0.8455], ["O", 0.5528, 0.7078, 0.1102], ["O", 0.9301, 0.8058, 0.8184], ["O", 0.2852, 0.6701, 0.1094], ["O", 0.3758, 0.0916, 0.7237], ["O", 0.4355, 0.52, 0.0219], ["Al", 0.9816, 0.2713, 0.0093], ["Al", 0.5908, 0.9807, 0.4951], ["O", 0.2671, 0.643, 0.4851], ["O", 0.0769, 0.7549, 0.1346], ["Al", 0.9131, 0.6739, 0.7413], ["Sr", 0.0491, 0.8808, 0.6155], ["Sr", 0.8365, 0.4733, 0.2269], ["Sr", 0.7307, 0.1534, 0.9074], ["Sr", 0.1113, 0.0075, 0.1327], ["Sr", 0.5809, 0.3861, 0.9437], ["O", 0.1418, 0.3662, 0.2276], ["O", 0.2468, 0.039, 0.3016]]}, "structure_after_r2scan": {"lattice_angstrom": [[11.713, 0.047, 0.028], [0.047, 11.728, -0.087], [0.028, -0.087, 11.984]], "sites_fractional": [["Sr", 0.6979, 0.8668, 0.7072], ["Al", 0.7276, 0.3251, 0.4234], ["Sr", 0.1077, 0.5446, 0.1076], ["O", 0.268, 0.5947, 0.864], ["Al", 0.1364, 0.244, 0.5322], ["O", 0.581, 0.833, 0.5352], ["Al", 0.4235, 0.666, 0.0496], ["Sr", 0.1989, 0.5841, 0.6693], ["O", 0.2866, 0.8999, 0.1126], ["O", 0.3107, 0.4395, 0.3632], ["O", 0.0672, 0.0125, 0.7849], ["Sr", 0.5779, 0.7703, 0.3227], ["O", 0.5742, 0.218, 0.0676], ["O", 0.3478, 0.2547, 0.1539], ["O", 0.0843, 0.1376, 0.4408], ["O", 0.0227, 0.6734, 0.6395], ["Sr", 0.3744, 0.8105, 0.5334], ["Sr", 0.8049, 0.3786, 0.7028], ["Al", 0.2049, 0.785, 0.058], ["Sr", 0.9912, 0.2176, 0.2848], ["Al", 0.857, 0.489, 0.9397], ["Al", 0.3522, 0.9529, 0.2355], ["O", 0.0688, 0.5591, 0.321], ["O", 0.4829, 0.6195, 0.7467], ["Sr", 0.9526, 0.5584, 0.49], ["O", 0.4575, 0.0554, 0.499], ["O", 0.4105, 0.7662, 0.9386], ["Al", 0.3352, 0.0824, 0.5825], ["Al", 0.3669, 0.5367, 0.4638], ["O", 0.2349, 0.9788, 0.5457], ["O", 0.9202, 0.5463, 0.8189], ["O", 0.7668, 0.2398, 0.5397], ["O", 0.9523, 0.4216, 0.041], ["O", 0.5721, 0.2172, 0.8064], ["O", 0.6605, 0.0489, 0.6082], ["Sr", 0.632, 0.5959, 0.5637], ["O", 0.8057, 0.2857, 0.3039], ["Al", 0.8656, 0.0455, 0.0901], ["O", 0.0967, 0.3782, 0.4729], ["Al", 0.44, 0.1599, 0.0811], ["Sr", 0.3793, 0.2076, 0.3563], ["O", 0.7893, 0.6789, 0.6594], ["O", 0.8554, 0.1489, 0.7306], ["Sr", 0.4929, 0.4402, 0.2476], ["O", 0.3891, 0.1123, 0.9481], ["Sr", 0.6679, 0.1373, 0.235], ["Al", 0.019, 0.9078, 0.8791], ["O", 0.0241, 0.2404, 0.8748], ["O", 0.4926, 0.5927, 0.4058], ["O", 0.5804, 0.2938, 0.3873], ["O", 0.6024, 0.4259, 0.6796], ["Al", 0.6828, 0.6267, 0.1179], ["Sr", 0.5506, 0.2386, 0.6042], ["O", 0.144, 0.8492, 0.9388], ["O", 0.1016, 0.2077, 0.0832], ["O", 0.7719, 0.4671, 0.4555], ["O", 0.3898, 0.3983, 0.8202], ["O", 0.8675, 0.1911, 0.0628], ["O", 0.2271, 0.3926, 0.9999], ["O", 0.7873, 0.6076, 0.0093], ["Sr", 0.8658, 0.9108, 0.3702], ["Al", 0.3731, 0.6928, 0.8149], ["Sr", 0.295, 0.9374, 0.8445], ["O", 0.3797, 0.4701, 0.5938], ["Al", 0.2128, 0.3015, 0.1159], ["Al", 0.3269, 0.4782, 0.9311], ["Al", 0.1603, 0.4424, 0.3543], ["O", 0.385, 0.8426, 0.3234], ["O", 0.732, 0.9862, 0.0764], ["O", 0.077, 0.8853, 0.4031], ["O", 0.0898, 0.226, 0.6681], ["O", 0.3, 0.7781, 0.7204], ["O", 0.6625, 0.9745, 0.3666], ["Al", 0.4865, 0.1021, 0.8277], ["Sr", 0.5478, 0.9109, 0.0298], ["Al", 0.1587, 0.0085, 0.4189], ["Sr", 0.1925, 0.7336, 0.3152], ["O", 0.776, 0.3724, 0.8965], ["O", 0.9266, 0.0276, 0.2211], ["O", 0.6559, 0.4875, 0.153], ["Sr", 0.2376, 0.2488, 0.8227], ["O", 0.9529, 0.9717, 0.9945], ["O", 0.8789, 0.9839, 0.5562], ["O", 0.4578, 0.0469, 0.1815], ["O", 0.2864, 0.2159, 0.5376], ["O", 0.7643, 0.7008, 0.2215], ["Al", 0.4646, 0.4744, 0.7131], ["Al", 0.0024, 0.1507, 0.7604], ["Al", 0.8001, 0.1039, 0.5982], ["Sr", 0.8821, 0.784, 0.0689], ["O", 0.5666, 0.9771, 0.845], ["O", 0.5536, 0.7095, 0.1119], ["O", 0.9266, 0.8075, 0.8182], ["O", 0.285, 0.6674, 0.1091], ["O", 0.3738, 0.0946, 0.7241], ["O", 0.4383, 0.5199, 0.0198], ["Al", 0.9811, 0.2715, 0.0094], ["Al", 0.5917, 0.9792, 0.4952], ["O", 0.2614, 0.6428, 0.4855], ["O", 0.0768, 0.7578, 0.1323], ["Al", 0.9124, 0.674, 0.7421], ["Sr", 0.0488, 0.8814, 0.6137], ["Sr", 0.8361, 0.4704, 0.2314], ["Sr", 0.7325, 0.1515, 0.9063], ["Sr", 0.1135, 0.0076, 0.1277], ["Sr", 0.5822, 0.3833, 0.9461], ["O", 0.1414, 0.3667, 0.2283], ["O", 0.2442, 0.0396, 0.3003]]}, "run_times": ["r²SCAN and HSE06 on the channel's crystal in our DFT code (4 atoms): 11 s on 16 vCPUs (Intel Xeon).", "melt and quench of the insulator on the channel with PET-MAD, 10 runs (294 atoms): 889 to 1,935 s each on 16 vCPUs (AMD EPYC, Intel Xeon).", "r²SCAN relaxation of the stack in our DFT code, 10 runs (384 atoms): 499 to 1,219 s each on 16 vCPUs (AMD EPYC, Intel Xeon).", "melt, quench and vibrations of the glass with PET-MAD, on its energy's gradient, 6 runs (108 atoms): 2,146 to 4,028 s each on 4 vCPUs (AMD EPYC, Intel Xeon).", "r²SCAN relaxation of the glass in our DFT code, 6 runs (108 atoms): 80 to 471 s each on 16 vCPUs (AMD EPYC, Intel Xeon).", "levels of the glass in our DFT code, once with HSE06 and twice with dielectric-dependent PBE0, 6 runs (108 atoms): 180 to 767 s each on 16 vCPUs (AMD EPYC, Intel Xeon)."]}